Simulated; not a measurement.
{"formula": "FeAl12", "space_group": "Im-3", "property": "magnetic moments under pressure", "method": {"name": "r²SCAN, from cells of slightly less and more volume with the shape and atoms relaxed, at 0 K", "program": "dft", "known_error": "In our tests of r²SCAN on three strongly magnetic metals, the net moment's fall with pressure was within 12% of the measured one in two of them, but three times too small in YFe₂, and in 29 crystals whose d ln m/d ln V was 1 or more, another meta-GGA found no magnetic order in half, and typically differed by a factor of two in the rest."}, "notes": ["The remaining notes are on the crystal's structure and ground state.", "r²SCAN puts the magnetic metals Cr, Fe and Co too low in energy beside many of their compounds, so one that has been made can seem unstable, most of all where that element is among its competing phases.", "r²SCAN can give a metal moments that are too large, or that the real one lacks, and can choose the wrong order."], "structure": {"cell": {"a": 7.426}, "sites": [["Fe", "2a", 0, 0, 0], ["Al", "24g", 0, 0.1874, 0.3051]], "relaxed_in": "r²SCAN", "starting_structure": "a calculated one, made by putting other elements into a structure from the Materials Project or the Crystallography Open Database and relaxing it with the learned potential PET-OMat"}, "values": {"log_moment_slope_with_log_volume": 4.6, "hydrostatic_bulk_modulus_GPa": 88.9}, "ground_state": {"method": "r²SCAN", "program": "dft", "energy_above_hull_meV_per_atom": 24, "magnetic_order": "antiferromagnetic"}, "notes_on_the_results": {"notes": ["With 2% less and more volume (steps of 0.02 in ln V), and the shape and atoms relaxed, in the same magnetic order, the pressure changes by +1.86 and −1.70 GPa, which is a bulk modulus of 88.9 GPa.", "The integral of the spin density's size, which is 0.18 μB per atom, changes by −9.69% when squeezed and by +8.70% when stretched, so d ln m/d ln V is 4.60."]}, "run_times": {"this_property": ["r²SCAN relaxation in a fixed cell, 3 runs (26 atoms, 250 k-points, spin-polarised, 3 steps): 18 to 24 s each on 16 vCPUs (AMD EPYC), summing to 63 s."]}}